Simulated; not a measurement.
{"formula": "La3Au2", "space_group": "I4/mmm", "property": "magnetic ground state among collinear orders", "method": {"name": "r²SCAN", "program": "dft", "known_error": "On metals with no moment on V to Ni or in an f shell in our tests, it told rightly whether a magnet has a net moment or is an antiferromagnet in 4 of 7, gave moments to 7 of 18 that have no magnetic order, and made weak magnets' moments several times too large. Its competing phases and elements may have used any of our builds. Put on one zero, their energies agreed within 0.13 meV per atom in nine of ten, but about one magnetic run in fifty ended in another state."}, "notes": ["The moments are spins alone, and a site's is that within a sphere whose radius is about 0.4 of its atom's shortest bond.", "A label such as La2 counts that element's sites, in the structure's order.", "The values with spin–orbit coupling rest on a further run, with no atom moved and the spins started along c. All the others leave it out.", "r²SCAN can give a metal moments that are too large, or that the real one lacks, and can choose the wrong order."], "caution": "Some of these results are doubtful; see the notes after them.", "values": {"magnetic_order": "antiferromagnetic", "kind_of_order_is_decided_in_this_method": true, "net_moment_μB_per_formula_unit": 0.0, "site_moments_μB": {"La2": [0.22, -0.22]}, "with_spin_orbit": {"sizes_of_spin_moments_μB": {"La": {"from": 0.0, "to": 0.22}}}, "without_it_on_the_same_k_points": {"sizes_of_spin_moments_μB": {"La": {"from": 0.0, "to": 0.22}}}, "list_of_orders": [{"order": "the ground state's order (spins opposed in all of the La2–La2 pairs at 7.31 Å)", "energy_meV_per_magnetic_atom": -7.1}, {"order": "parallel spins", "energy_meV_per_magnetic_atom": 0}, {"order": "no moments", "energy_meV_per_magnetic_atom": 33}]}, "structure": {"cell": {"a": 3.81, "c": 20.286}, "sites": [["La", "2a", 0, 0, 0], ["La", "4e", 0, 0, 0.1802], ["Au", "4e", 0, 0, 0.405]], "relaxed_in": "r²SCAN", "starting_structure": "a calculated one from the Alexandria database"}, "ground_state": {"method": "r²SCAN", "program": "dft", "energy_above_hull_meV_per_atom": 60}, "notes_on_the_results": {"notes": ["By their coarse meshes of k-points, the list's energies can be several meV off.", "Another structure of this formula, one built by analogy with a form of Y₃Au₂, in space group P4/mbm, lies 24 meV per atom below the crystal.", "Spins are parallel out to 6.66 Å, and opposed in all of the La2–La2 pairs at 7.31 Å and in none at 7.62 Å. The spins form (001) layers 2.8 to 7.3 Å apart, two up and two down.", "This is the lowest state found from nine collinear starts. The list's distances and energies, per magnetic atom, are from rougher runs with fewer k-points, on the structure relaxed from parallel spins. With the full k-points, and relaxed only where that promised a gain, this state lies 9.7 meV per magnetic atom below parallel spins. Relaxing this order promised next to no gain, so its structure is the one to which the parallel start relaxed. The atoms that count as magnetic here are 2/3 of the La."]}}